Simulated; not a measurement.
{"formula": "AgPdRhF6", "space_group": "P4_2nm", "property": "relaxed structure and formation energy", "method": {"name": "r²SCAN", "program": "dft", "known_error": "On oxides and halides in our tests, it missed measured formation enthalpies by 0.07 eV per atom and volumes by 1% on average. Its competing phases and elements may have used any of our builds. Put on one zero, their energies agreed within 0.13 meV per atom in nine of ten, but about one magnetic run in fifty ended in another state."}, "notes": ["A learned potential took the relaxation's first steps, and DFT finished it. No distortion of lower symmetry was looked for, except any that an order of spins or orbitals brings, so the crystal may be unstable against one.", "The hull is built from a list of measured and predicted phases of these elements, in the same method. Most of those were relaxed by a learned potential and then loosely by DFT, which in a few left the potential's cell as it was.", "In our tests the cohesive energies of 22 transition metals missed by 0.4 eV per atom on average, and a compound carries its elements' errors in proportion.", "A label such as F1 counts that element's sites, in the structure's order.", "The formation energy is relative to fcc Ag, fcc Pd (ferromagnetic in r²SCAN, unlike the real metal; the moments lower that metal by about 10 meV per Pd atom), fcc Rh and F₂ molecules.", "Our list of phases has no other structure of this formula, so none was compared.", "Its gap is called direct or indirect in the zone of the magnetic cell, which is twice as large as the crystal's primitive cell and folds its bands.", "r²SCAN can choose the wrong magnetic order, or give one to a crystal that really has none."], "caution": "Some of these results are doubtful; see the notes after them.", "values": {"formation_energy_eV_per_atom": -1.508, "energy_above_hull_meV_per_atom": 41, "cohesive_energy_eV_per_atom": 3.47, "band_gap_eV": 0.64, "gap_is_direct": false, "least_direct_gap_eV": 0.65, "density_g_per_cm3": 5.63, "volume_Å3_per_atom": 14.14, "magnetic_order": "antiferromagnetic", "kind_of_order_is_decided_in_this_method": true, "net_moment_μB_per_formula_unit": 0.0, "dimensions_of_bonding": 3, "is_polar": true, "nearest_neighbours_Å": {"Rh–F": 1.99, "Pd–F": 2.19, "Ag–F": 2.29}, "neighbours": {"Ag": "6 F (2 at 2.29, 2 at 2.33 and 2 at 2.35 Å) [AgF₆ octahedron, angles 70 to 103°]", "Pd": "6 F (2 at 2.19, 2 at 2.22 and 2 at 2.24 Å) [PdF₆ octahedron, angles 68 to 102°]", "Rh": "6 F (2 at 1.99 and 4 at 2.00 Å) [RhF₆ octahedron, angles 77 to 99°]", "F1": "1 Rh at 2.00 Å, 1 Pd at 2.24 Å and 1 Ag at 2.29 Å", "F2": "1 Rh at 2.00 Å, 1 Pd at 2.19 Å and 1 Ag at 2.35 Å", "F3": "1 Rh at 1.99 Å, 1 Pd at 2.22 Å and 1 Ag at 2.33 Å"}, "shortest_distances_of_other_pairs_Å": {"Ag–Pd": 3.35, "Ag–Rh": 3.4, "Pd–Rh": 3.42}, "lowest_mixture_of_other_formulas": [{"formula": "Ag3RhF6", "space_group": "P2_1/c", "share_of_atoms": 0.37, "formation_energy_eV_per_atom": -1.463, "structure_is_by_analogy": true}, {"formula": "PdF2", "space_group": "Pa-3", "share_of_atoms": 0.333, "formation_energy_eV_per_atom": -1.412, "structure_is_from": "the Materials Project"}, {"formula": "RhF3", "space_group": "R-3c", "share_of_atoms": 0.296, "formation_energy_eV_per_atom": -1.811, "structure_is_from": "the Materials Project"}], "energy_above_that_mixture_meV_per_atom": 41}, "structure": {"cell": {"a": 5.005, "c": 10.162}, "sites": [["Ag", "2a", 0, 0, 0], ["Pd", "2a", 0, 0, 0.3292], ["Rh", "2a", 0, 0, 0.6656], ["F", "4c", 0.1763, 0.1763, 0.5123], ["F", "4c", 0.1914, 0.1914, 0.8109], ["F", "4c", 0.2184, 0.2184, 0.1719]], "relaxed_in": "r²SCAN", "before_relaxation": {"source": "a calculated one from the Alexandria database", "space_group": "P4_2nm", "cell": {"a": 5.068, "c": 10.381}, "sites": [["Ag", "2a", 0, 0, 0], ["Pd", "2a", 0, 0, 0.3287], ["Rh", "2a", 0, 0, 0.6657], ["F", "4c", 0.1768, 0.1768, 0.5134], ["F", "4c", 0.189, 0.189, 0.8115], ["F", "4c", 0.218, 0.218, 0.1696]]}}, "notes_on_the_results": {"notes": ["Through its 6 F, Ag shares edges with 1 Pd and 1 Rh, and corners with 4 Pd and 4 Rh. Through its 6 F, Pd shares edges with 1 Ag and 1 Rh, and corners with 4 Ag and 4 Rh. Through its 6 F, Rh shares edges with 1 Ag and 1 Pd, and corners with 4 Ag and 4 Pd.", "The PdF₂ in the mixture lies 2 meV per atom below its usual form, which is in space group P4_2/mnm (COD 2310524).", "Without a U, the gap in r²SCAN of a compound with moments on an open d shell can be several times too narrow."]}, "run_times": {"relaxation_and_ground_state": ["The learned potential PET-MAD, first guess at the structure, which DFT may not use (18 atoms): 14 s on 4 vCPUs (AMD EPYC).", "r²SCAN single point, 5 runs (18 atoms): from 13 s (64 k-points, light settings) to 53 s (144 k-points, spin-polarised) on 4 vCPUs (AMD EPYC), summing to 2.4 min.", "r²SCAN single point, 7 runs (36 atoms, spin-polarised): from 13 s (32 k-points, light settings) to 73 s (72 k-points) on 16 vCPUs (AMD EPYC), summing to 3.4 min.", "r²SCAN relaxation (18 atoms, 72 k-points, spin-polarised, 7 steps): 18 s on 16 vCPUs (AMD EPYC).", "r²SCAN single point with band energies, 2 runs (36 atoms, 72 k-points, spin-polarised): 59 s (bands at 21 k-points) and 2.0 min (bands at 95 k-points) on 16 vCPUs (AMD EPYC).", "Together these used 1.9 vCPU-hours."]}}